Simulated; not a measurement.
{"formula": "Mg2Al4Si5O18", "space_group": "Cccm", "property": "point defect", "of": {"defect": "Si vacancy", "site": ["Si", "4a", 0, 0, 0.25]}, "method": {"name": "r²SCAN supercell at one k-point, searched from several starting structures in PBEsol, corrected for its size, and set against HSE06's band edges", "program": "VASP 6.6.1, with our DFT code for the band edges and the permittivity, and pydefect 0.10.1 for the correction", "known_error": "This sort of defect wasn't checked systematically, but donors' levels deeper than 0.1 eV were 0.4 eV from measured ones on average, and anion vacancies' 0.6 eV; formation energies were 0.5 eV off for Schottky and Frenkel pairs, nearly all in halides, and a like calculation of neutral oxygen vacancies was 0.8 eV off."}, "notes": ["Each charge's spin was chosen at a k-point that splits degenerate levels, and in PBEsol unless another came close there, so a higher one may be the true one.", "The remaining notes are on the crystal's structure and ground state.", "The gap in r²SCAN is typically 20 to 30% too narrow, by our tests."], "caution": "Some of these results are doubtful; see the notes after them.", "structure": {"cell": {"a": 9.721, "b": 17.09, "c": 9.37}, "sites": [["Mg", "8h", 0, 0.1624, 0.25], ["Al", "8k", 0.25, 0.25, 0.25], ["Al", "8l", 0.1916, 0.0508, 0], ["Si", "4a", 0, 0, 0.25], ["Si", "8l", 0.0781, 0.3071, 0], ["Si", "8l", 0.2381, 0.6355, 0], ["O", "8l", 0.0797, 0.6648, 0], ["O", "8l", 0.1851, 0.3774, 0], ["O", "8l", 0.2499, 0.5435, 0], ["O", "16m", 0.0836, 0.0625, 0.1511], ["O", "16m", 0.1028, 0.2524, 0.1413], ["O", "16m", 0.189, 0.1737, 0.3584]], "relaxed_in": "r²SCAN", "starting_structure": "a calculated one from the Materials Project"}, "values": {"stable_charges": null, "transition_levels": null, "formation_energy_with_fermi_level_at_valence_band_top_eV": null, "formation_energy_with_fermi_level_in_mid_gap_eV": null}, "ground_state": {"method": "r²SCAN", "program": "our DFT code", "energy_above_hull_meV_per_atom": 0, "magnetic_order": "none"}, "notes_on_the_results": {"notes": ["Charges from +2 to −4 were calculated, in a supercell of 116 atoms whose images lie 9.7 Å apart. There, at one mean-value k-point, away from Γ, VASP relaxed 58 defect structures with PBEsol, and then, with r²SCAN, the best at each charge that the defect held. A relaxation stops, often at its first step in the second functional, once it is predicted to gain under 4 meV more in the first or 8 meV in the second, and that gain is counted. One that runs out of steps may have up to 50 meV left. The size correction (after Kumagai and Oba) uses a static permittivity of 4.4 to 5.0 by axis. Of two sites it is on the one that is lowest at a charge of −4, by 0.03 eV in PBEsol. Its other charges were started only there, and on another site its levels may differ.", "The band edges are HSE06's, by our DFT code, 6.7 eV apart. Aligned by the mean electrostatic potential, HSE06's valence-band top lies 0.87 eV below r²SCAN's, and its conduction-band bottom 0.23 eV above r²SCAN's, whose gap is 5.63 eV with the supercell's settings. Unless it is said below, a deep level stays put while those edges move, so its depth changes by that edge's shift.", "The defect's levels aren't settled, since at a charge of +2, +1 and −3 a run didn't finish or didn't settle.", "The study goes on without counting those runs of the defect, so none of the numbers below is settled. As the Fermi level rises through the gap, the defect's charge goes from +2 to +1, then 0, then −1, then −2, then −3, then −4. (+2/+1) lies 0.58 eV above the valence-band top and 6.15 eV below the conduction-band bottom. (+1/0) lies 2.23 eV above the valence-band top and 4.49 eV below the conduction-band bottom. (0/−1) lies 2.76 eV above the valence-band top and 3.96 eV below the conduction-band bottom. (−1/−2) lies 3.62 eV above the valence-band top and 3.11 eV below the conduction-band bottom. (−2/−3) lies 4.52 eV above the valence-band top and 2.20 eV below the conduction-band bottom. (−3/−4) lies 5.00 eV above the valence-band top and 1.73 eV below the conduction-band bottom.", "At a charge of −4, its 4 nearest O (at first 1.63 Å away) move about 0.85 Å outwards. At a charge of −3, with one unpaired electron and 93% of the atoms' spin on four O, its 4 nearest O (at first 1.63 Å away) move about 0.6 Å outwards. At a charge of −2, with two unpaired electrons and 95% of the atoms' spin on four O, its 4 nearest O (at first 1.63 Å away) move about 0.3 Å outwards. At a charge of −1, with three unpaired electrons and 92% of the atoms' spin on four O, its 4 nearest O (at first 1.63 Å away) move by 0.1 to 0.4 Å outwards. At a charge of 0, with two unpaired electrons and 82% of the atoms' spin on two O, its 4 nearest O (at first 1.63 Å away) move by up to 0.4 Å outwards and 0.4 Å inwards, and two O have formed a bond of 1.49 Å.", "Formation energy, not settled: 7.59 eV with the Fermi level in mid-gap (5.38 eV at the valence-band top and −2.81 eV at the conduction-band bottom), under the conditions of growth that favour the defect most, with a chemical potential, counted from the element at 0 K, of −6.88 eV for Si, in equilibrium with O₂ gas at 1000 K and 1 bar, solid Al₂SiO₅ from the Materials Project and solid MgSiO₃ from the Materials Project. Under the conditions that favour it least, it costs 6.88 eV more. Where the energy is below zero, the defect would form until it had moved the Fermi level.", "At a charge of −2 the defect can capture a hole from the valence-band top, which frees 3.62 eV. Its luminescence isn't settled, since its levels aren't, so these numbers are only for information. The atoms then move, by 4.1 amu^½ Å in mass-weighted distance, and give 0.88 eV to phonons, so the emission peaks at 2.73 eV. Of that relaxation, 0.25 eV is the correction for the cell's size, mostly for the ions' polarisation beyond it. The motion and its forces are only those within the cell. By the forces that set off that motion, the phonons' mean energy is 71 meV, and so the Huang–Rhys factor is 12. That makes the band 0.59 eV wide at half its height in the cold, and 0.63 eV at 300 K. The two states' parabolas cross 2.1 eV up, which is the classical barrier to capture without light. Any error in HSE06's gap passes into these energies.", "At a charge of +2, +1, 0 and −3 at least one starting structure didn't settle, or rearranged the whole cell, and is left out. It didn't settle on every site, so a lower one may have been missed. At a charge of −2 or above, the vacancy's holes can bond the anions around it in many ways. So further starting structures brought those anions together, or moved one towards the empty site. The most promising new structures, if any, were also relaxed in r²SCAN, and count where it finds them clearly lower. A still lower one isn't ruled out. Not every starting structure settled in the search for a distortion that traps a hole at a charge of −4, so a lower state at a charge of −3 may have been missed.", "These further numbers aren't settled. At a charge of −3 the search for a trapped hole found one that is bound by 5.90 eV, but without the hole that structure relaxes in PBEsol to 0.55 eV below the counted one at −4.", "The remaining notes are on the crystal's structure and ground state.", "Learned potentials relaxed some other structures of this formula and put them higher, and DFT didn't calculate them, so one may still be lower."]}, "run_times": {"this_property": ["Our DFT code, r²SCAN single point (58 atoms, 16 k-points): 33 s on 4 vCPUs (AMD EPYC).", "Our DFT code, HSE06 single point with band energies (58 atoms, 8 k-points, bands at 1 k-point): 2.2 min on 32 vCPUs (AMD EPYC).", "Our DFT code, r²SCAN single point with band energies (58 atoms, 3×3×3 k-mesh, bands at 4 k-points): 15 s on 16 vCPUs (AMD EPYC).", "Our DFT code, r²SCAN DFPT Γ-point phonons, permittivity and Born charges with their ground state (58 atoms, 16 k-points, further k-points of its own for the field's response): 4.8 min on 16 vCPUs (AMD EPYC).", "pydefect, finite-size charge corrections, 57 runs: 2 to 5 s each on 4 vCPUs, summing to 2.9 min.", "Its runs, timed or not, include those on the perfect crystal, and any on an element, but not those behind its hull of competing phases."]}}